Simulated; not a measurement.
{"formula": "Ba2Nb5O9", "space_group": "P4/mmm", "property": "dilute substitutional solute", "of": {"solute": "Sb"}, "method": {"name": "r²SCAN supercell, relaxed in a fixed cell and corrected for its strain", "program": "dft", "known_error": "In pure non-magnetic metals, plain r²SCAN missed 22 measured heats of solution by 0.13 eV on average and up to 0.5, 32 changes of volume by 0.6 Å³ and up to 3.8, with transition metals' the worst, and 18 bindings with a vacancy by 0.07 eV and up to 0.2, and all three heats at saturation were 0.3 to 0.7 eV too high; no compound was checked."}, "notes": ["One atom of Sb took the place of one of Nb or Ba or O in a supercell of 80 atoms that repeats every 9.3 Å, and the atoms were relaxed in the fixed cell. Each of eight unlike sites was calculated.", "An element's sites are numbered in the order in which the structure lists them."], "values": {"replaces": "Nb", "site": ["Nb", "2e", 0, 0.5, 0.5], "heat_of_solution_from_its_element_eV": 3.45, "chemical_potential_of_the_replaced_atom_for_that_heat_from_its_element_eV": -0.64, "heat_of_solution_at_saturation_eV": 3.61, "change_of_volume_Å3_per_solute_atom": 3.6}, "structure": {"cell": {"a": 4.179, "c": 12.246}, "sites": [["Ba", "2g", 0, 0, 0.1681], ["Nb", "1c", 0.5, 0.5, 0], ["Nb", "2e", 0, 0.5, 0.5], ["Nb", "2h", 0.5, 0.5, 0.337], ["O", "1b", 0, 0, 0.5], ["O", "2f", 0, 0.5, 0], ["O", "2h", 0.5, 0.5, 0.1606], ["O", "4i", 0, 0.5, 0.3273]], "relaxed_in": "r²SCAN", "starting_structure": "a measured one from the Crystallography Open Database"}, "ground_state": {"method": "r²SCAN", "program": "dft", "energy_above_hull_meV_per_atom": 0, "magnetic_order": "none"}, "notes_on_the_results": {"notes": ["Its heat of solution on Nb2 is 3.45 eV, counted from rhombohedral Sb (space group R-3m). That is for the growth of the host that favours the solute most, with a chemical potential, counted from the element at 0 K, of −0.64 eV for Nb, in equilibrium with solid BaNb₈O₁₄ from the Materials Project and solid Ba₉Nb₁₀O₃₀ from the Materials Project. The heat would be 4.48 eV on Ba, 4.57 eV on Nb3, 4.87 eV on Nb1, 5.07 eV on O2, 5.73 eV on O3, 5.76 eV on O4 and 6.69 eV on O1, in the growth that favours each. So those differences needn't be site preferences. The Sb prefers the site of Nb2 to that of Ba by 1.02 eV where the host is grown poorest in Nb or Ba, and the site of Nb2 to that of O2 by 0.98 eV where it is poorest in O. At saturation the heat on Nb2 is 3.61 eV, with chemical potentials, counted from the elements at 0 K, of −0.16 eV for Sb and −0.64 eV for Nb, in equilibrium with solid NbSb₂ from the Materials Project, solid BaNb₈O₁₄ from the Materials Project and solid Ba₉Nb₁₀O₃₀ from the Materials Project. The higher the heat at saturation, the less dissolves.", "With the Sb on Nb2, relaxing moves the nearest atoms: 4 O by 0.20 to 0.62 Å outwards. The Sb stays on the site, and as nearest neighbours has 4 O at 2.29 to 2.74 Å. By the cell's stress and the host's bulk modulus, each atom of Sb would swell the crystal by 3.6 Å³, or 27% of a mean atom's volume. This state has no moments, and no run started with one on the solute.", "On Ba the Sb would change the volume by +3.0 Å³, ends 0.68 Å off the site, has a moment of 0.13 μB, and has 2 O at 2.11 Å. On Nb3 it would change the volume by +13.5 Å³, has next to no moment, and has 5 O at 2.25 to 2.52 Å. On Nb1 it would change the volume by +1.4 Å³, has next to no moment, and has 6 O at 1.96 to 2.04 Å. On O2 it would change the volume by +27.1 Å³, has next to no moment, and has 2 Nb at 2.46 Å.", "No site between the atoms was calculated. Each cell was relaxed again after the Sb had been pushed 0.3 Å off its place, so that no symmetry could hold it. That lowered the cell's energy by 2.49 eV for the lone Sb on O1, and the results above are for that form. A lower form may still have been missed. Zero-point motion and the entropy of vibrations are left out."]}, "run_times": {"this_property": ["Choice of a supercell: 2 s on 16 vCPUs (AMD EPYC).", "r²SCAN single point, 20 runs: from 27 s (16 atoms, 720 k-points) to 6.2 min (80 atoms, 144 k-points) on 16 vCPUs (AMD EPYC), summing to 53 min.", "r²SCAN single point (80 atoms, 144 k-points, spin-polarised): 7.4 min on 32 vCPUs (AMD EPYC).", "r²SCAN relaxation in a fixed cell, 26 runs (80 atoms, 18 k-points): from 45 s (5 steps) to 3.9 min (12 steps) on 16 vCPUs (AMD EPYC), summing to 42 min.", "Together these used 29 vCPU-hours.", "Its runs, timed or not, include those on the perfect crystal, but not any shared ones behind its elements' energies and its competing phases."]}}